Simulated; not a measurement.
{"material": "amorphous Co₅₁B₂₅Cr₁₆Al₈", "nominal_atomic_percent": {"Al": 8.0, "B": 25.0, "Co": 51.0, "Cr": 16.0}, "how_its_cells_were_made": "The learned potential PET-OMat-S 1.0 cooled 4 melts of about 100 atoms (starting temperature 2600 to 3000 K) at 72 to 82 K/ps, with its pressure corrected to DFT's, to 45% of their starting temperature, and then to 300 K in a few ps. VASP, in r²SCAN at one k-point, with collinear spin from a ferromagnetic start, then relaxed each glass's atoms and volume at 0 K. So fast a quench leaves more disorder than a real glass has, and the composition may really crystallise or unmix.", "cell": "Number 3 of 4. One cell's values scatter about the glass's.", "atoms_in_the_cell": {"Al": 8, "B": 25, "Co": 51, "Cr": 16}, "structure": {"method": "A learned potential's quench, relaxed in r²SCAN by VASP.", "cubic_cell_side_angstrom": 9.992, "positions_angstrom": {"Al": [[3.34, 9.36, 8.5], [1.17, 4.72, 7.87], [7.11, 7.35, 8.74], [8.27, 4.75, 6.85], [3.82, 5.21, 8.28], [7.19, 7.58, 3.62], [5.18, 2.98, 7.39], [6.15, 5.34, 0.26]], "B": [[7.32, 9.19, 6.02], [3.16, 2.34, 6.24], [1.17, 8.9, 9.77], [8.09, 9.47, 2.29], [0.91, 8.29, 7.95], [3.53, 7.5, 1.09], [4.1, 2.52, 3.2], [3.33, 8.72, 6.34], [5.67, 9.08, 9.49], [1.81, 8.34, 3.69], [6.55, 3.27, 5.6], [7.64, 2.42, 6.83], [1.32, 6.08, 5.86], [8.4, 9.35, 9.34], [1.69, 5.11, 4.32], [7.87, 3.6, 2.78], [0.45, 7.86, 1.14], [9.26, 3.76, 9.08], [1.55, 2.88, 6.58], [0.34, 2.15, 5.56], [5.53, 6.71, 4.96], [1.05, 6.8, 4.23], [8.76, 8.42, 5.28], [0.48, 4.83, 0.01], [3.74, 1.62, 9.98]], "Co": [[9.87, 6.07, 1.43], [8.04, 7.78, 1.2], [8.7, 8.63, 7.37], [0.94, 2.62, 9.5], [2.83, 4.46, 6.06], [2.41, 7.1, 7.3], [7.04, 0.13, 0.58], [4.61, 2.96, 5.06], [3.1, 2.9, 1.55], [2.74, 9.69, 4.76], [5.4, 1.1, 8.93], [4.15, 0.65, 6.57], [0.16, 0.18, 8.55], [2.0, 0.72, 0.16], [8.52, 5.51, 9.49], [1.46, 4.38, 2.07], [3.85, 5.5, 1.14], [0.82, 8.32, 5.66], [9.57, 4.57, 3.48], [9.18, 6.41, 4.97], [7.85, 9.98, 4.18], [2.82, 0.81, 2.56], [9.67, 9.73, 1.04], [4.59, 0.77, 4.07], [0.8, 1.97, 1.86], [2.03, 8.82, 1.64], [8.46, 1.54, 2.37], [4.8, 3.39, 9.8], [2.41, 4.26, 9.84], [6.99, 2.94, 0.96], [7.67, 0.79, 8.08], [7.15, 7.06, 6.17], [3.46, 4.57, 3.51], [4.59, 7.36, 9.28], [9.55, 2.54, 7.44], [9.54, 7.72, 9.4], [6.07, 9.67, 2.67], [5.16, 5.05, 5.85], [5.74, 7.64, 1.31], [5.19, 6.22, 3.12], [7.34, 3.31, 8.62], [8.47, 2.69, 4.89], [6.15, 5.28, 7.93], [2.18, 6.6, 2.56], [4.24, 9.57, 0.77], [7.67, 5.54, 2.07], [5.95, 9.07, 7.51], [2.96, 2.37, 8.24], [9.25, 3.72, 1.22], [0.34, 4.25, 5.68], [9.88, 6.59, 7.27]], "Cr": [[1.92, 6.73, 9.76], [7.11, 4.94, 4.38], [6.38, 1.13, 5.84], [9.07, 0.54, 6.08], [6.43, 2.18, 3.54], [5.16, 1.61, 1.56], [8.77, 1.72, 9.91], [2.04, 2.64, 4.29], [4.03, 8.47, 3.01], [5.49, 4.01, 2.42], [1.63, 0.72, 6.67], [4.77, 7.16, 6.92], [5.35, 8.8, 5.12], [3.22, 6.93, 4.89], [0.46, 0.47, 3.92], [9.69, 8.14, 3.18]]}}, "density": {"method": "The volume that VASP's r²SCAN gave after the learned potential's quench.", "known_error": "Against 31 measured amorphous metals it was 3% high on average, and its root-mean-square error in a change was 9%.", "g_per_cm3": 7.2}}